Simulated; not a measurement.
{"formula": "ZnSeO4", "space_group": "Pmn2_1", "property": "refractive index and optical absorption", "method": {"name": "r²SCAN by independent particles, moved to HSE06's gap, without excitons, local fields, phonons or spin–orbit coupling", "program": "dft", "known_error": "In our tests on 54 crystals with direct gaps over 1.2 eV, it missed the refractive index measured below the gap by 3% on average, while Abbe numbers were about a quarter too high, and absorption near the edge was often only half the measured."}, "notes": ["The remaining notes are on the crystal's structure and ground state.", "The gap in r²SCAN is typically 20 to 30% too narrow, by our tests."], "caution": "The crystal's structure or ground state is in some doubt; see the notes after the results.", "values": {"refractive_index_at_long_wavelengths": 1.84, "electronic_permittivity": 3.39, "refractive_index_at_589_nm": 1.87, "refractive_index_at_589_nm_by_polarisation": {"along a": 1.82, "along b": 1.89, "along c": 1.89}, "birefringence_at_long_wavelengths": 0.066, "birefringence_at_589_nm": 0.07, "abbe_number": 45, "onset_of_direct_absorption_at_1_per_μm_eV": 5.07, "onset_above_band_gap_eV": 0.54, "onset_of_direct_absorption_at_10_per_μm_eV": 5.96, "direct_absorption_at_589_nm_per_μm": 0, "efficiency_of_an_ideal_solar_cell_0.5_μm_thick_by_direct_absorption_percent": 0.0}, "structure": {"cell": {"a": 5.964, "b": 4.912, "c": 4.795}, "sites": [["Zn", "2a", 0, 0.0685, 0], ["Se", "2a", 0, 0.6556, 0.4393], ["O", "2a", 0, 0.3417, 0.3346], ["O", "2a", 0, 0.6885, 0.7775], ["O", "4b", 0.2145, 0.8268, 0.2977]], "relaxed_in": "r²SCAN", "starting_structure": "a calculated one from the Open Quantum Materials Database"}, "ground_state": {"method": "r²SCAN", "program": "dft", "energy_above_hull_meV_per_atom": 39, "magnetic_order": "none"}, "notes_on_the_results": {"notes": ["Every transition is moved up by 1.39 eV, which makes the least direct gap 4.62 eV, as in HSE06. The band gap in HSE06 is 4.53 eV, and without phonons nothing is absorbed between the two.", "The transition across r²SCAN's least direct gap, at Γ, is forbidden or nearly so: its Kane energy 2|p|²/m is under 0.01 eV. The first transition at that point whose mean Kane energy is 1 eV or more lies 0.43 eV higher.", "Direct absorption that is under 1 per μm, but can still matter in a thick piece, begins at the least direct gap of 4.62 eV.", "The polarisations' onsets lie close together: their spread, from where one reaches 1 per μm to where all do, is 0.02 eV.", "Up to 12 eV, the mean ε₂, smoothed by 0.1 eV, has peaks of 3.1 at 8.0 eV and 4.1 at 10.6 eV.", "The onsets share the error of HSE06's gap. In our tests on crystals other than halides to which it gave 4 to 6 eV, HSE06 missed 14 measured band gaps by 0.4 eV on average, nearly always too narrow, and 28 edges of absorption by as much, either way.", "The remaining notes are on the crystal's structure and ground state.", "The crystal lies 39 meV per atom above another structure of this formula, one from the Materials Project in space group Pnma."]}, "run_times": {"this_property": ["HSE06 single point with band energies (12 atoms, 32 k-points, bands at 1 k-point): 6 s on 16 vCPUs (AMD EPYC).", "r²SCAN single point with independent-particle optics (12 atoms, 120 k-points, 60-point k-mesh for the optics, 85 bands, k·p interpolation between the k-points): 76 s on 4 vCPUs (AMD EPYC).", "r²SCAN single point with independent-particle optics (12 atoms, 120 k-points, 1 k-point for the optics, 19 empty bands): 29 s on 4 vCPUs (AMD EPYC).", "Together these used 8.6 vCPU-minutes."]}}